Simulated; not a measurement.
{"title": "A matched pair for the selective deposition of Mo: MoCl₅, with no inhibitor, on oxidised Ru and on SiO₂", "precursor": "MoCl₅ [molybdenum pentachloride]", "co-reactant": "H₂ [hydrogen]", "series": ["Selective deposition: MoCl₅ [molybdenum pentachloride], with no inhibitor, on two surfaces. The first is each member in turn, and the second is amorphous SiO₂ with 4.1 OH per nm²", "Selective deposition: each precursor, with no inhibitor, on two surfaces. The first is a disordered RuO₂ layer on Ru(0001), with 3.8 OH per nm² (a model of ruthenium's native oxide), and the second is amorphous SiO₂ with 4.1 OH per nm²"], "method": "Plane-wave PAW DFT, on periodic slabs. Learned potentials quenched any glass and proposed the poses and paths, and r²SCAN+rVV10 refined the lowest, so it gives the structures, bond lengths and charges. The other functionals' energies are single points on those structures, with hybrids only where the slab has a gap. A lower pose or path may exist, and only a few sorts of first reaction were searched.", "known_errors": "Such calculations failed our test of whether they predict a measured selectivity. A kinetic rule, which we fixed beforehand, turned their energies into a call of growth on one surface, on the other, or with no selectivity. It was right for 22 of 50 published cases (44%), where always saying “no selectivity” is right for 25. Of the 25 selective cases it got 6 and had 3 backwards, and it called 9 of the other 25 selective. Where all the functionals agreed it was right for 19 of 38. On 24 further cases it got 11, as does that same guess. This tests the slabs, the energies and that rule together, and says nothing of any one energy's accuracy. The simpler comparisons of rates that are given here weren't tested themselves, and neither they nor the methods' agreement should be read as a forecast of whether or where a film grows. Each surface is one small, ideal patch, which is taken to stay as it is. A rate is that of the most reactive site that was found, however scarce, so a face with few such sites can seem as reactive as one with many. Steps, grain boundaries, dirt, later reactions, the precursor's decomposition in the gas and the growth of nuclei are left out, so a ratio of first steps' rates isn't a film's selectivity. This method's transition states missed our check against measurements: r²SCAN+rVV10 put 18 of 19, mostly of small molecules on silicon and metals, lower against the gas than experiments do, and was off by 0.38 eV on average (76% of their mean size, or 3.7 decades in a rate at 250 °C), and rev-vdW-DF2 by 0.30 eV (59%). A second check judged r²SCAN+rVV10's mean errors by pass marks that we fixed beforehand. Its measurements are mostly of small molecules, and its desorptions mostly of weakly bound ones, near 200 K. The 55 free-energy barriers to desorption from metals were 22% off, mostly too high, which passes, but is no better than guessing one value for all (rev-vdW-DF2 was 30% off, mostly too low, and misses). Without Au and Ag r²SCAN+rVV10's error is 32%, which would miss. The 31 on bare oxides and graphite were 18% off, which passes (rev-vdW-DF2 was 29% off, and misses). The 20 prefactors of desorption were 1.5 decades off, mostly too high, which only just passes, but is no better than guessing one value for all. The 16 free-energy barriers to a first reaction on metals were 26% off, mostly too low, which misses (rev-vdW-DF2 was 26% off, mostly too low, and misses). The 14 free-energy barriers to a layer's decomposition on metals were 51% off, mostly too high, which misses, and is no better than guessing one value for all (rev-vdW-DF2 was 50% off, and misses). The worst was four times too high, in a perfect layer that left its fragments no free site, and 3 more layers gave no value. The 10 chances that a precursor reacts at a collision were 4.2 decades off, too high in 8, which misses, and is no better than guessing one value for all (rev-vdW-DF2 was 4.0 decades off, too high in 8, and misses). About half of those references are our estimates from the dose that saturates a face, whereas the calculation is for its best site. The 12 chances that H₂ or CH₄ reacts at a collision with a metal were 1.6 decades off, too high in 12, which passes (rev-vdW-DF2 was 1.0 decades off, too high in 10, and passes). The 43 full layers' densities were 27% off, which misses. On metals the outcome was right for 42 of 43 molecules that react on heating, and 18 of 27 that leave whole, which misses. Another 5 of its slowest cases hadn't ended. No rate was checked for a precursor of Mo, Ru or Hf, on a native oxide, or for any precursor on a layer. The SiO₂ slab isn't in its lowest form. The values here count from the slab as it was prepared, unless they say otherwise.", "definitions": "Energies are electronic ones, in eV, with no zero-point term. A binding energy, a top and a reaction energy count from the surface and the molecule apart, and are negative where they lie lower. A reaction's top is its highest saddle, or what stands in for one, and its products may lie higher still. Its barrier is that top above the whole molecule's bound state, as it's given. No barrier was searched between that state and the gas or a path's start, so the desorption barrier is taken as the binding's size. A reaction's values are those of the site where its path was followed, and its product may lie lower at another. A table of the fastest reaction's rates takes each method's own fastest at each temperature. A star marks what is bound to the surface, and ·H a molecule or ligand that has taken up a hydrogen.", "rates": {"about": "Rates are by transition-state theory, from each named method's energies on r²SCAN+rVV10's structures, with a value for each temperature. The spread is the range of the methods' logarithms. rev-vdW-DF2 and optB88-vdW are close kin, so their agreement shows little. Gases are ideal, with their translation, rigid rotation, symmetry number and spin. Calculated vibrations are r²SCAN+rVV10's harmonic ones, of the whole molecule and of the surface's light atoms that it engages. A small imaginary one counts as real, and any under 50 cm⁻¹ is raised to that. Estimated vibrations come from a rule of ours, which turns a gas's rigid motions into soft vibrations and is fitted to calculated ones, so their prefactors are only typical ones. On 919 calculated states, most of them outside that fit, it misses the free energy's thermal part by 12% on average (about 13-fold in a rate at 280 °C), and by far more with bulky ligands, so it's shifted to match a like calculated state where there is one. Where H₂ meets a precursor's fragment, the estimate for a top or an added product is instead the median of the like calculated ones, which misses those by 7% on average. Every site is taken to cover 0.2 nm², to match the calculated one, to ignore its neighbours and to trap each molecule that strikes it while it's empty. Desorption follows from that by detailed balance. “At once” marks a constant over kT/h, about 10¹³ s⁻¹, where this theory fails and no spread is given. A reaction's rate is how fast an unreacted site is converted for good, if that were its only reaction. A product can fall back until its by-product leaves, or until a further step uses it up, which is assumed to take a second. Only the time that a site spends unreacted is counted, so a rate can exceed that step's. The rate includes the wait for a molecule, so it can't exceed the collisions, and methods that all reach that limit may still differ on the barrier. Tunnelling, other conformers and a weakly bound molecule's free gliding are left out, so the spread isn't the whole error. These are single steps on an ideal face, and not rates of growth.", "celsius": [250, 400, 550], "pressures_Pa": {"precursor": 10, "co-reactant": 100}}, "surfaces": {"oxidised Ru": {"is": "a disordered RuO₂ layer on Ru(0001), with 3.8 OH per nm² (a model of ruthenium's native oxide)", "note": "This is one patch of 1.6 nm², whose sites differ from each other and from other patches', and it has many forms of much the same energy. Its thickness and oxygen content were set, and not calculated. In r²SCAN+rVV10 some of its Ru have weak moments, which weren't checked against a measurement.", "work_function_eV": {"r²SCAN+rVV10": 5.54}}, "SiO₂": {"is": "amorphous SiO₂ with 4.1 OH per nm²", "note": "This is one patch of 1.5 nm² of one glass, whose sites differ from each other and from other patches'. It has strained small rings, and hollows about 5 Å deep.", "slab's_band_edges_from_the_vacuum_eV": {"r²SCAN+rVV10": {"highest_filled": -8.15, "lowest_empty": -1.93}, "HSE06-D3(BJ)": {"highest_filled": -9.09, "lowest_empty": -1.75}}}}, "precursor_on_the_clean_surfaces": {"oxidised Ru": {"cell": "1.57 nm², 132 atoms before the gas, 1×1 k-points and 540 eV", "doubts": ["Some of these results are doubtful; see the notes after them."], "whole_molecule": {"held_by": "1 bond between its Mo and the face's O, 2 bonds between its Cl and the face's Ru and 1 hydrogen bond between its Cl and the face's H", "shortest_distances_Å": {"its Mo to the face's O": 1.87, "its Cl to the face's Ru": 2.32, "its Cl to the face's H": 2.2}, "its_most_stretched_bond": "Mo–Cl, by 16%", "bader_charge_of_the_bound_molecule_e": -0.17, "binding_energy_eV": {"r²SCAN+rVV10": -2.69, "rev-vdW-DF2": -2.16, "optB88-vdW": -2.38, "spread": "0.53 eV (20%)"}, "vibrations": "calculated", "desorption": {"log10_prefactor_per_second_at_400_C": 18.1, "log10_rate_constant_per_second": {"r²SCAN+rVV10": [-6.6, -1.1, 2.4], "rev-vdW-DF2": [-1.5, 2.9, 5.7], "optB88-vdW": [-3.6, 1.3, 4.3], "spread": [5.1, 4.0, 3.3]}}}, "fastest_reaction_by_r²SCAN+rVV10_at_400_C": {"equation": "MoCl₅ → MoCl₄* + Cl*", "doubts": ["Some of these results are doubtful; see the notes after them."], "sort": "scission of its Mo–Cl bond", "lengths_at_its_top_Å": {"Mo–Cl, parting": 3.28}, "bader_charge_of_the_gas's_atoms_at_its_end_e": -0.11, "barrier_eV": {"r²SCAN+rVV10": 0.44, "rev-vdW-DF2": 0.41, "optB88-vdW": 0.38, "spread": "0.06 eV (14%)"}, "top_eV": {"r²SCAN+rVV10": -2.25, "rev-vdW-DF2": -1.75, "optB88-vdW": -1.99, "spread": "0.50 eV (22%)"}, "reaction_energy_eV": {"r²SCAN+rVV10": -2.77, "rev-vdW-DF2": -2.17, "optB88-vdW": -2.41, "spread": "0.60 eV (22%)"}, "vibrations": "calculated", "log10_prefactor_per_second_at_400_C": 12.3, "notes_on_the_results": {"doubts": ["By r²SCAN+rVV10 at 400 °C its product mostly falls back, so its rate rests on the assumed further step, and would be higher if that is quicker.", "Another proposed path, which might be lower, came to nothing in DFT."]}}, "log10_rate_of_the_fastest_reaction_per_site_per_second": {"r²SCAN+rVV10": [0.6, 0.4, 0.3], "rev-vdW-DF2": [-0.1, -0.1, -1.8], "optB88-vdW": [0.2, 0.1, -0.4], "spread": [0.7, 0.5, 2.1]}, "notes_on_the_results": {"doubts": ["The face has rearranged under the bound molecule, in that 1 of its Ru–O bonds parted. The binding includes that, and no barrier to it was searched for.", "In r²SCAN+rVV10 the sizes of the face's moments grow by 3 μB in all under the bound molecule, and the binding includes that change."]}}, "SiO₂": {"cell": "1.45 nm², 101 atoms before the gas, 1×1 k-points and 540 eV", "whole_molecule": {"held_by": "1 bond between its Mo and the face's O and 1 hydrogen bond between its Cl and the face's H", "shortest_distances_Å": {"its Mo to the face's O": 2.28, "its Cl to the face's H": 2.11}, "bader_charge_of_the_bound_molecule_e": -0.04, "binding_energy_eV": {"r²SCAN+rVV10": -1.08, "rev-vdW-DF2": -0.9, "optB88-vdW": -1.18, "HSE06-D3(BJ)": -1.15, "spread": "0.28 eV (26%)"}, "vibrations": "calculated", "desorption": {"log10_prefactor_per_second_at_400_C": 17.6, "log10_rate_constant_per_second": {"r²SCAN+rVV10": [8.3, 10.4, 11.7], "rev-vdW-DF2": [10.0, 11.7, 12.8], "optB88-vdW": [7.4, 9.7, 11.1], "HSE06-D3(BJ)": [7.6, 9.9, 11.3], "spread": [2.6, 2.0, 1.7]}}}, "fastest_reaction_by_r²SCAN+rVV10_at_400_C": {"equation": "O–H* + MoCl₅ → O–MoCl₄* + HCl", "doubts": ["Some of these results are doubtful; see the notes after them."], "sort": "exchange of its Cl with the face's O–H", "lengths_at_its_top_Å": {"O–H, parting": 1.83, "H–Cl, forming": 1.31, "Mo–O, forming": 1.96}, "barrier_eV": {"r²SCAN+rVV10": 0.66, "rev-vdW-DF2": 0.6, "optB88-vdW": 0.56, "HSE06-D3(BJ)": 0.64, "spread": "0.10 eV (15%)"}, "top_eV": {"r²SCAN+rVV10": -0.41, "rev-vdW-DF2": -0.31, "optB88-vdW": -0.62, "HSE06-D3(BJ)": -0.51, "spread": "0.31 eV (76%)"}, "reaction_energy_with_the_by_product_in_the_gas_eV": {"r²SCAN+rVV10": -0.2, "rev-vdW-DF2": -0.15, "optB88-vdW": -0.4, "HSE06-D3(BJ)": -0.35, "spread": "0.25 eV (125%)"}, "the_same_with_the_product_settled_to_a_lower_form_which_the_rates_do_not_use_eV": {"r²SCAN+rVV10": -0.67, "rev-vdW-DF2": -0.5, "optB88-vdW": -0.65, "HSE06-D3(BJ)": -0.72, "spread": "0.22 eV (33%)"}, "desorption_barrier_of_the_by_product_eV": {"r²SCAN+rVV10": 0.34, "rev-vdW-DF2": 0.31, "optB88-vdW": 0.4, "HSE06-D3(BJ)": 0.37, "spread": "0.09 eV (26%)"}, "vibrations": "calculated", "log10_prefactor_per_second_at_400_C": 13.3, "notes_on_the_results": {"doubts": ["Another proposed path, which might be lower, came to nothing in DFT."]}}, "log10_rate_of_the_fastest_reaction_per_site_per_second": {"r²SCAN+rVV10": [3.1, 2.3, 1.8], "rev-vdW-DF2": [2.2, 1.6], "optB88-vdW": [4.1, 3.7, 3.1], "HSE06-D3(BJ)": [3.8, 3.0, 2.4]}, "other_reactions": [{"equation": "MoCl₅ → MoCl₄* + Cl*", "no_result": "DFT followed it, but its top, its product or its rate was unsound, so its values are left out. As calculated it wasn't clearly faster than those that are given, though it might be."}]}}, "co_reactant_on_the_clean_surface": {"oxidised Ru": {"cell": "1.57 nm², 132 atoms before the gas, 1×1 k-points and 540 eV", "whole_molecule": {"held_by": "no bond or hydrogen bond, going by distances", "shortest_distances_Å": {"its H to the face's Ru": 1.98}, "its_most_stretched_bond": "H–H, by 6%", "bader_charge_of_the_bound_molecule_e": 0.08, "binding_energy_eV": {"r²SCAN+rVV10": -0.27, "rev-vdW-DF2": -0.15, "optB88-vdW": -0.15, "spread": "0.12 eV (44%)"}, "vibrations": "calculated", "desorption": {"log10_rate_constant_per_second": {"r²SCAN+rVV10": ["at once", "at once", "at once"], "rev-vdW-DF2": ["at once", "at once", "at once"], "optB88-vdW": ["at once", "at once", "at once"]}}}, "fastest_reaction_by_r²SCAN+rVV10_at_400_C": {"equation": "OH* + H₂ → H* + H₂O", "sort": "condensation of its H–H with the face's O–H group", "lengths_at_its_top_Å": {"H–H, parting": 0.86, "H–O, forming": 1.56, "Ru–H, forming": 1.87}, "barrier_eV": {"r²SCAN+rVV10": 0.54, "rev-vdW-DF2": 0.55, "optB88-vdW": 0.61, "spread": "0.07 eV (13%)"}, "top_eV": {"r²SCAN+rVV10": 0.27, "rev-vdW-DF2": 0.4, "optB88-vdW": 0.46, "spread": "0.19 eV (70%)"}, "reaction_energy_with_the_by_product_in_the_gas_eV": {"r²SCAN+rVV10": 0.39, "rev-vdW-DF2": 0.43, "optB88-vdW": 0.5, "spread": "0.11 eV (28%)"}, "desorption_barrier_of_the_by_product_eV": {"r²SCAN+rVV10": 1.27, "rev-vdW-DF2": 1.13, "optB88-vdW": 1.16, "spread": "0.14 eV (11%)"}, "vibrations": "calculated", "log10_prefactor_per_second_at_400_C": 12.2}, "log10_rate_of_the_fastest_reaction_per_site_per_second": {"r²SCAN+rVV10": [0.0, 0.7], "rev-vdW-DF2": [-1.3, -0.3, 0.3], "optB88-vdW": [-1.8, -0.7, 0.0]}, "other_reactions": [{"equation": "H₂ → H* + H*", "r²SCAN+rVV10": {"top_eV": -0.2, "reaction_energy_eV": -0.72}, "notes_on_the_results": {"doubts": ["At 400 °C its product mostly falls back."]}}]}}, "co_reactant_on_what_the_precursor_leaves_at_250_C": {"oxidised Ru": {"the_fragment": "It's the product of MoCl₅ → MoCl₄* + Cl*. The fragment is taken as given. By r²SCAN+rVV10 at 250 °C and 10 Pa it forms at 10^4.1 s⁻¹ for each site, and falls back at 10^7.6 s⁻¹. That first reaction has doubts of its own. An atom that is called the face's may be the fragment's.", "cell": "1.57 nm², 138 atoms before the gas, 1×1 k-points and 540 eV", "doubts": ["Some of these results are doubtful; see the notes after them."], "whole_molecule": {"held_by": "no bond or hydrogen bond, going by distances", "shortest_distances_Å": {"its H to the face's H": 2.16}, "bader_charge_of_the_bound_molecule_e": 0.0, "binding_energy_eV": {"r²SCAN+rVV10": -0.06, "rev-vdW-DF2": -0.05, "optB88-vdW": -0.07, "spread": "0.02 eV"}, "vibrations": "calculated", "desorption": {"log10_prefactor_per_second_at_400_C": 12.3, "log10_rate_constant_per_second": {"r²SCAN+rVV10": [12.9, 12.8, 12.7], "rev-vdW-DF2": [12.9, 12.8, 12.7], "optB88-vdW": [12.8, 12.7, 12.6], "spread": [0.1, 0.1, 0.1]}}}, "fastest_reaction_by_r²SCAN+rVV10_at_400_C": {"equation": "MoCl₄* + H₂ → MoHCl₃* + HCl", "doubts": ["Some of these results are doubtful; see the notes after them."], "sort": "transfer of its hydrogen to the fragment's Cl", "lengths_at_its_top_Å": {"H–H, parting": 1.85, "H–Cl, forming": 1.31, "Mo–H, forming": 1.7}, "barrier_eV": {"r²SCAN+rVV10": 1.1, "rev-vdW-DF2": 1.1, "optB88-vdW": 1.13, "spread": "0.03 eV (3%)"}, "reaction_energy_with_the_by_product_in_the_gas_eV": {"r²SCAN+rVV10": 1.53, "rev-vdW-DF2": 1.52, "optB88-vdW": 1.6, "spread": "0.08 eV (5%)"}, "the_same_with_the_product_settled_to_a_lower_form_which_the_rates_do_not_use_eV": {"r²SCAN+rVV10": 1.32, "rev-vdW-DF2": 1.03, "optB88-vdW": 1.21, "spread": "0.29 eV (22%)"}, "desorption_barrier_of_the_by_product_eV": {"r²SCAN+rVV10": 0.77, "rev-vdW-DF2": 0.77, "optB88-vdW": 0.78, "spread": "0.01 eV (1%)"}, "vibrations": "calculated", "log10_prefactor_per_second_at_400_C": 10.5, "notes_on_the_results": {"doubts": ["Another proposed path, which might be lower, came to nothing in DFT.", "Its rate has the by-product leave before the product takes its settled form. If the two go together, the reaction may last more readily than its rate says, by up to 1.2 decades in r²SCAN+rVV10 at 250 °C."]}}, "log10_rate_of_the_fastest_reaction_per_site_per_second": {"r²SCAN+rVV10": [-7.9, -4.8, -2.9], "rev-vdW-DF2": [-7.8, -4.7, -2.9], "optB88-vdW": [-8.5, -5.2, -3.2], "spread": [0.7, 0.5, 0.3]}, "notes_on_the_results": {"doubts": ["The single point of the bound molecule has a force of 0.23 eV/Å, where the run that made its structure had 0.03."]}}}, "comparison": {"about": "These are calculated steps on ideal slabs, and no forecast of whether or where a film grows, even where the methods agree. A rule that we built on such steps called 22 of 50 published cases of selective deposition rightly (44%), where always saying “no selectivity” gets 25. What follows comes from the same states as the rates above. The precursor's uptake is how often an empty site gains it for at least a second. Where the bound molecule stays that long, every collision is assumed to count, less any that a calculated saddle before that state turns back. Otherwise it's the collisions times the chance of its likeliest reaction that leaves its central atom there. It has a range where a product can fall back or carry that atom off, or where the whole molecule, if it ignored its neighbours, would fill most sites but leaves within a second, as the further step that uses that state up takes a second or no time. Where r²SCAN+rVV10 has a by-product leave within that second, its calculated exit is the further step, and gives no range.", "log10_of_the_precursor's_uptake_on_oxidised Ru_over_that_on_SiO₂": {"r²SCAN+rVV10": [1.0, 1.8, "0.1 to 2.2"], "rev-vdW-DF2": [2.0, "-0.5 to 2.5", "-3.0 to 2.8"], "optB88-vdW": [0.0, "-0.8 to 0.4", "-3.3 to 1.0"], "spread": [2.0, 2.6, 3.4]}, "at_400_C": "By r²SCAN+rVV10, on oxidised Ru the precursor binds by 2.7 eV and stays, and is assumed to be taken up at every collision, which is an upper limit, as any barrier on its way in is left out. On oxidised Ru the face has to rearrange to reach its bound state. On SiO₂ the precursor is taken up by reacting (O–H* + MoCl₅ → O–MoCl₄* + HCl), at about 10^2 s⁻¹. On SiO₂ that reaction may have an easier way than the one that is given, so the rate may be too low. Its calculated uptake is at least tenfold faster on oxidised Ru by r²SCAN+rVV10, but left undecided between the two by rev-vdW-DF2, but within tenfold on the two by optB88-vdW. It's over 1 s⁻¹ on both by all 3 methods."}, "run_times": {"about": "Measured hours of all the calculations that this pair draws on, most of which other records share. A card is a GPU.", "programs": ["dft", "dft", "PET-MAD-S 1.6.0", "PET-OMat-S 1.0.0", "dft-python", "simple-dftd3 1.7"], "r²SCAN+rVV10": {"core_hours": 1692.59, "card_hours": 2.1}, "rev-vdW-DF2": {"core_hours": 89.35}, "optB88-vdW": {"core_hours": 127.54}, "HSE06-D3(BJ)": {"core_hours": 6.76, "card_hours": 0.06}, "ωB97M-V": {"core_hours": 2.57}, "searches, and other runs": {"core_hours": 418.1, "card_hours": 0.07}}}